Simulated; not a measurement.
{"formula": "CaTa2O(P4O13)(P2O7)", "space_group": "C2/m", "property": "point defect", "of": {"defect": "O vacancy", "site": ["O", "4i", 0.2779, 0, 0.4601]}, "method": {"name": "DD-RSH-CAM supercell at one k-point, with the atoms held where r²SCAN left them after a search in PBEsol, and corrected for its size", "program": "VASP 6.6.1, with our DFT code for the band gap and the permittivities, and pydefect 0.10.1 for the correction", "known_error": "Seven anion vacancies' levels were 0.2 eV from measured ones on average."}, "notes": ["The remaining notes are on the crystal's structure and ground state.", "In a wide-gap oxide of Ti, V, Nb, Ta, Mo or W, the gap in r²SCAN is typically 0 to 15% below the measured edge of absorption, by our tests."], "caution": "Some of these results are doubtful; see the notes after them.", "structure": {"cell": {"a": 13.312, "b": 10.642, "c": 12.413, "beta": 96.08}, "sites": [["Ca", "4i", 0.2248, 0, 0.6334], ["Ta", "4g", 0, 0.2444, 0], ["Ta", "4i", 0.2867, 0, 0.3209], ["P", "4i", 0.1403, 0, 0.9088], ["P", "4i", 0.3434, 0, 0.043], ["P", "8j", 0.0597, 0.2644, 0.6027], ["P", "8j", 0.1108, 0.2399, 0.267], ["O", "4h", 0, 0.3321, 0.5], ["O", "4i", 0.1265, 0, 0.7896], ["O", "4i", 0.2595, 0, 0.9428], ["O", "4i", 0.2779, 0, 0.4601], ["O", "4i", 0.2974, 0, 0.1463], ["O", "8j", 0.0245, 0.1956, 0.3385], ["O", "8j", 0.0573, 0.2386, 0.1497], ["O", "8j", 0.0943, 0.3815, 0.9722], ["O", "8j", 0.0988, 0.1161, 0.9647], ["O", "8j", 0.1014, 0.3701, 0.6764], ["O", "8j", 0.1306, 0.1702, 0.5689], ["O", "8j", 0.1518, 0.364, 0.2991], ["O", "8j", 0.185, 0.1312, 0.2774]], "relaxed_in": "r²SCAN", "starting_structure": "a guess, made by putting other elements into another crystal's structure, and relaxing or resizing it with learned potentials"}, "values": {"stable_charges": null, "transition_levels": null}, "ground_state": {"method": "r²SCAN", "program": "our DFT code", "energy_above_hull_meV_per_atom": 0, "magnetic_order": "none"}, "notes_on_the_results": {"notes": ["Charges from +2 to 0 were calculated, in a supercell of 120 atoms whose images lie 10.6 Å apart. There, at one mean-value k-point, away from Γ, VASP relaxed seven defect structures with PBEsol, and then, with r²SCAN, the best at each charge that the defect held. A relaxation stops, often at its first step in the second functional, once it is predicted to gain under 4 meV more in the first or 8 meV in the second, and that gain is counted. One that runs out of steps may have up to 50 meV left. The size correction (after Kumagai and Oba) uses a static permittivity of 6.7 to 7.9 by axis. Of three sites it is on the one that is lowest at a charge of +2, by 3.44 and 4.51 eV in PBEsol. Its other charges were started only there, and on another site its levels may differ. Of the 13 sites that O has, only three were calculated.", "VASP then ran DD-RSH-CAM on three of the defect's structures and on the perfect cell, with the atoms held. Those are the states that were stable in r²SCAN or might become so, and the hybrid hasn't tested any other charge. The valence-band top is the perfect cell's highest level, moved by r²SCAN's step from its k-point to the true top, and the gap of 7.4 eV is DD-RSH-CAM's by our DFT code. These values leave out spin–orbit coupling, which narrows the ground state's gap by 0.04 eV. DD-RSH-CAM's share of exact exchange falls from 100% at short range to 37% at long range, which is the inverse of the crystal's electronic permittivity, and is half way between at 0.4 Å. Where a band edge is made of d levels whose shell isn't full, DD-RSH-CAM's gap can be far too wide: by 1 to 3 eV in the monoxides from MnO to NiO (Liu et al., 2020, J. Phys.: Condens. Matter 32, 015502). In our tests it is 0.7 eV too wide in TiO₂, whose shell is empty, and in LiCoO₂, whose cobalt has no moment, it is 6.5 eV where HSE06 gives 4.2.", "Its levels in DD-RSH-CAM aren't settled, since not every run finished soundly.", "Counting from the valence-band top, the study from r²SCAN's energies, in HSE06's gap of 4.8 eV, has (+2/+1) at 3.59 eV; (+1/0) not settled. That puts (+2/+1) 1.23 eV below HSE06's conduction-band bottom.", "These further numbers aren't settled. By DD-RSH-CAM's own states, at +2 and +1, (+2/+1) lies 2.38 eV below the conduction-band bottom."]}, "run_times": {"this_property": ["Our DFT code, r²SCAN DFPT permittivity and Born charges with their ground state (60 atoms, 16 k-points, further k-points of its own for the field's response): 32 s on 16 vCPUs (AMD EPYC).", "Our DFT code, RPA@r²SCAN dielectric matrix at one q-point with its ground state (60 atoms, 1 k-point, 3,647 empty bands, 100 eV screening cutoff): 2.0 min on 16 vCPUs (AMD EPYC).", "Our DFT code, DD-RSH-CAM single point (60 atoms, 9 k-points): 2.4 min on 32 vCPUs (Intel Xeon).", "Our DFT code, DD-RSH-CAM's screened stand-in single point with band energies (60 atoms, 9 k-points, bands at 1 k-point): 4.5 min on 32 vCPUs (Intel Xeon).", "Our DFT code, r²SCAN single point (60 atoms, 16 k-points): 8 s on 16 vCPUs (AMD EPYC).", "Our DFT code, HSE06 single point with band energies (60 atoms, 9 k-points, bands at 1 k-point): 4.2 min on 32 vCPUs (Intel Xeon).", "Our DFT code, r²SCAN single point with band energies (60 atoms, 30 k-points, bands at 4 k-points): 17 s on 16 vCPUs (AMD EPYC).", "Our DFT code, r²SCAN DFPT Γ-point phonons, permittivity and Born charges with their ground state (60 atoms, 16 k-points, further k-points of its own for the field's response): 7.6 min on 16 vCPUs (Intel Xeon).", "pydefect, finite-size charge corrections, 10 runs: 2 to 3 s each on 4 vCPUs (AMD EPYC), summing to 28 s.", "Its runs, timed or not, include those on the perfect crystal, and the semilocal search for the defect's structures."]}}